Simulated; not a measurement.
{"formula": "PdCu3Al2", "space_group": "Fddd", "property": "plasma frequency and Fermi velocity", "method": {"name": "r²SCAN", "program": "The DFT code and BoltzTraP2 26.3.1", "known_error": "In our tests on 28 metals, its plasma frequencies missed the measured ones by 13% in the median and were mostly too high, most of all in the magnets Fe and FeSn, at 1.7 and 2.6 times the measured."}, "notes": ["BoltzTraP2 interpolated the bands from 1513 irreducible k-points. The sums over the Fermi surface are at 300 K, without spin–orbit coupling. The plasma frequency is Drude's, unscreened. All electrons are taken to have one mean free path λ, which isn't calculated. Correlations that make electrons heavier are left out."], "values": {"plasma_frequency_eV": 6.34, "rms_fermi_velocity_1e5_m_per_s": 8.55, "resistivity_times_mean_free_path_1e-16_ohm_m2": 10.9, "lowest_plasma_frequency_eV": 5.52, "highest_plasma_frequency_eV": 6.8, "resistivity_times_mean_free_path_along_best_axis_1e-16_ohm_m2": 9.58, "resistivity_times_mean_free_path_along_worst_axis_1e-16_ohm_m2": 13.7}, "structure": {"origin_choice": 2, "cell": {"a": 5.166, "b": 7.784, "c": 15.377}, "sites": [["Pd", "8a", 0.125, 0.125, 0.125], ["Cu", "8b", 0.125, 0.125, 0.625], ["Cu", "16g", 0.125, 0.125, 0.4652], ["Al", "16g", 0.125, 0.125, 0.299]], "relaxed_in": "r²SCAN", "starting_structure": "a calculated one from the Alexandria database"}, "ground_state": {"method": "r²SCAN", "program": "dft", "energy_above_hull_meV_per_atom": 58, "magnetic_order": "none"}, "notes_on_the_results": {"notes": ["The plasma frequency is 6.80 eV along c, 6.63 along a and 5.52 along b, with a root mean square of 6.34. On their own k-mesh, these sums have 0.27 states per eV and atom at the Fermi level.", "The resistivity times λ is 9.58 × 10⁻¹⁶ Ω m² along a, 10.3 along c and 13.7 along b, with a harmonic mean of 10.9."]}, "run_times": {"this_property": ["r²SCAN single point with band energies, 8 runs (12 atoms, 288 k-points): from 12 s (bands at 90 k-points) to 38 s (bands at 320 k-points) on 16 vCPUs (Intel Xeon), summing to 3.5 min.", "BoltzTraP2, band interpolation and Boltzmann transport, 4 runs (12 atoms, 6 bands): from 14 s (221 irreducible k-points) to 23 s (1,513 irreducible k-points) on 4 vCPUs (AMD EPYC), summing to 68 s.", "Together these used 61 vCPU-minutes."]}}